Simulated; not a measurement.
{"formula": "Ca2MnPtO6", "space_group": "C2/m", "property": "refractive index and optical absorption", "method": {"name": "r²SCAN+U by independent particles, moved to HSE06's gap, without excitons, local fields, phonons or spin–orbit coupling", "program": "dft", "known_error": "We have no test on magnets, and in our tests on 54 other crystals with direct gaps over 1.2 eV, it missed the refractive index measured below the gap by 3% on average."}, "notes": ["HSE06 can hold up moments and open a false gap in a compound that is really a metal, as many with one d electron or a mixed valence are.", "The onsets share the error of HSE06's gap. In our tests on 44 magnetic insulators of 3d metals, HSE06 missed the measured gap, mostly an edge of absorption, by 0.7 eV on average, and was usually too wide.", "The remaining notes are on the crystal's structure and ground state.", "In our tests on oxides, the gap in r²SCAN with a U missed measured ones by 0.5 eV on average, and was about as often too wide as too narrow.", "r²SCAN+U can choose the wrong magnetic order, or give one to a crystal that really has none."], "caution": "Some of these results are doubtful; see the notes after them.", "structure": {"cell": {"a": 9.286, "b": 5.345, "c": 5.46, "beta": 125.33}, "sites": [["Ca", "4i", 0.2506, 0, 0.7642], ["Mn", "2a", 0, 0, 0], ["Pt", "2d", 0, 0.5, 0.5], ["O", "4i", 0.2419, 0, 0.3399], ["O", "8j", 0.0576, 0.2462, 0.8159]], "relaxed_in": "r²SCAN+U (U = 1.7 eV on Mn)", "starting_structure": "a calculated one from the Alexandria database"}, "values": {"refractive_index_at_long_wavelengths": 2.8, "electronic_permittivity": 7.83, "refractive_index_at_589_nm": 3.65, "refractive_index_at_589_nm_by_polarisation": {"at 14° from a": 3.36, "at 13° from b": 3.65, "at 25° from c": 3.93}, "birefringence_at_long_wavelengths": 0.128, "birefringence_at_589_nm": 0.568, "abbe_number": null, "onset_of_direct_absorption_at_1_per_μm_eV": 1.85, "onset_above_band_gap_eV": 0.33, "onset_of_direct_absorption_at_10_per_μm_eV": 2.12, "direct_absorption_at_589_nm_per_μm": 9.2, "efficiency_of_an_ideal_solar_cell_0.5_μm_thick_by_direct_absorption_percent": 21.4}, "ground_state": {"method": "r²SCAN+U", "program": "dft", "energy_above_hull_meV_per_atom": 69, "magnetic_order": "antiferromagnetic", "kind_of_order_is_decided_in_this_method": false}, "notes_on_the_results": {"notes": ["Every transition is moved up by 1.01 eV, which makes the least direct gap 1.61 eV, as in HSE06. The band gap in HSE06 is 1.53 eV, and without phonons nothing is absorbed between the two.", "The transition across r²SCAN+U's least direct gap is forbidden or nearly so: its Kane energy 2|p|²/m is under 0.01 eV. No transition at that point up to 3.0 eV higher has a mean Kane energy of 1 eV.", "The polarisations' onsets lie close together: their spread, from where one reaches 1 per μm to where all do, is 0.04 eV.", "Up to 9 eV, the mean ε₂, smoothed, has peaks of 7.5 at 2.7 eV, 7.8 at 3.4 eV, 6.6 at 4.2 eV and 5.7 at 6.1 eV.", "Light of 589 nm lies above the direct gap, so the index there is the real part of a complex one, which we haven't tested and which can change fast with the wavelength. The mean index doesn't rise from 656 nm to 486, where it is 3.43 and 3.26, so it has no Abbe number.", "Sunlight (AM1.5G) offers 28.1 mA/cm² above the band gap of 1.53 eV, of which a film 500 nm thick on a mirror, with no reflection at its front, absorbs 19.1 by direct transitions. With only the radiative loss of a perfect absorber with that gap, a film's efficiency would be 21.4%. That is as uncertain as the absorption near the edge.", "The shift exceeds the gap that it corrects, so the strength of the absorption near the edge is uncertain. Where that absorption is strong, the index is uncertain too, even at long wavelengths. In a magnet one shift for all transitions is crude, and those within an ion's own shell, which colour many such crystals, are missing. If p, d or f levels of Pt form a band edge, spin–orbit coupling mixes them, which can brighten a weak or forbidden transition, though not one that parity forbids.", "The remaining notes are on the crystal's structure and ground state.", "The magnetic order is undecided, since the lowest states are too close to rank with confidence.", "The gap depends on the order: in r²SCAN+U and on the same k-points, another state, with a net moment of 3.0 μB per formula unit, has a gap that is 0.17 eV narrower."]}, "run_times": {"this_property": ["HSE06 single point with band energies (20 atoms, 32 k-points, bands at 4 k-points, spin-polarised): 56 s on 16 vCPUs (AMD EPYC).", "r²SCAN+U single point with independent-particle optics, 2 runs (20 atoms, 192 k-points, spin-polarised): 53 s (1 k-point for the optics, 65 empty bands) and 48 min (92 empty bands) on 16 vCPUs (AMD EPYC).", "Together these used 13 vCPU-hours."]}}